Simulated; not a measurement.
{"formula": "V2CoRh6", "space_group": "Fmmm", "property": "plasma frequency and Fermi velocity", "method": {"name": "r²SCAN", "program": "The DFT code and BoltzTraP2 26.3.1", "known_error": "In our tests on 28 metals, its plasma frequencies missed the measured ones by 13% in the median and were mostly too high, most of all in the magnets Fe and FeSn, at 1.7 and 2.6 times the measured."}, "notes": ["BoltzTraP2 interpolated the bands from 2106 irreducible k-points. The sums over the Fermi surface are at 300 K, without spin–orbit coupling. The plasma frequency is Drude's, unscreened. All electrons are taken to have one mean free path λ, which isn't calculated. Correlations that make electrons heavier are left out.", "These are the figures of the magnetic order that is given, and can change much with that order.", "The remaining notes are on the crystal's structure and ground state.", "r²SCAN puts the magnetic metals Cr, Fe and Co too low in energy beside many of their compounds, so one that has been made can seem unstable, most of all where that element is among its competing phases.", "r²SCAN can give a metal moments that are too large, or that the real one lacks, and can choose the wrong order."], "values": {"plasma_frequency_eV": 4.8, "rms_fermi_velocity_1e5_m_per_s": 4.11, "resistivity_times_mean_free_path_1e-16_ohm_m2": 9.8, "lowest_plasma_frequency_eV": 4.06, "highest_plasma_frequency_eV": 5.29, "resistivity_times_mean_free_path_along_best_axis_1e-16_ohm_m2": 8.3, "resistivity_times_mean_free_path_along_worst_axis_1e-16_ohm_m2": 12.3, "spin_polarisation_of_current_percent": -12}, "structure": {"cell": {"a": 3.815, "b": 10.883, "c": 11.502}, "sites": [["V", "8i", 0, 0, 0.3464], ["Co", "4a", 0, 0, 0], ["Rh", "8h", 0, 0.3384, 0], ["Rh", "16m", 0, 0.1548, 0.1687]], "relaxed_in": "r²SCAN", "starting_structure": "a calculated one from the Alexandria database"}, "ground_state": {"method": "r²SCAN", "program": "dft", "energy_above_hull_meV_per_atom": 89, "magnetic_order": "ferrimagnetic"}, "notes_on_the_results": {"notes": ["The plasma frequency is 5.29 eV along a, 4.96 along c and 4.06 along b, with a root mean square of 4.80.", "The resistivity times λ is 8.30 × 10⁻¹⁶ Ω m² along a, 9.61 along c and 12.3 along b, with a harmonic mean of 9.80.", "The mean plasma frequency is 3.18 eV for the majority spin and 3.59 eV for the minority spin, which add in squares. In these sums the two spins have 0.35 and 0.34 states per eV and atom, with root-mean-square velocities of 3.84 and 4.36 × 10⁵ m/s. With one relaxation time, the current's spin polarisation is 12%, in favour of the minority spin."]}, "run_times": {"this_property": ["r²SCAN single point with band energies, 11 runs (9 atoms, 1,296 k-points, spin-polarised): from 25 s (bands at 121 k-points) to 63 s (bands at 526 k-points) on 16 vCPUs, summing to 6.7 min.", "BoltzTraP2, band interpolation and Boltzmann transport, 4 runs (9 atoms, 18 bands): from 6 s (121 irreducible k-points) to 27 s (2,106 irreducible k-points) on 4 vCPUs (AMD EPYC), summing to 50 s.", "Together these used 1.8 vCPU-hours."]}}